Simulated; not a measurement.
{"step": "CHNH2* → NH2* + CH*", "face": "δ-Ni₂Si(100)", "about": "Part of a network of reactions for the thermal atomic layer deposition of Ni2Si on itself. The slab was cut from the crystal at rev-vdW-DF2's lattice (a = 5.016, b = 3.715, c = 7.040 Å), and is 6.9 Å thick, with its lowest 44% of atoms held and Ni outermost. In rev-vdW-DF2 it had the lowest surface energy, by only 1 to 3%, of 57 endings of 9 low-index faces that aren't polar, each in its smallest cell, at chemical potentials midway between those of the film's equilibria with its two neighbouring solids. In rev-vdW-DF2's tests of this slab with Cl, CO and an adatom, a finer k-mesh than the energies' moved an energy of adsorption by up to 0.007 eV (0.5%), a wider cell (where the site was the same) by 0.009 eV (0.7%), and more held layers by 0.07 eV (5.0%), where the percentages are of those energies' mean size. The film is taken to be this form of the crystal, though it may grow in another, or be amorphous.", "method": "Plane-wave PAW DFT in our DFT code. rev-vdW-DF2 made the structures and vibrations, from starts that learned potentials proposed, and r²SCAN+rVV10, optB88-vdW and RPBE are single points on those structures. optB88-vdW is close kin to rev-vdW-DF2, so their agreement shows little, and RPBE has no dispersion, so it binds large fragments too weakly. A star marks what is adsorbed. Each fragment is alone in its cell on a clean face, where a film that grows is crowded and rough. Energies are electronic, with no zero-point energy unless they say so. The slab is Ni48Si24, with its lowest 32 atoms held, in a cell of 1.05 nm² by 22.5 Å, with a dipole correction. Its k-mesh is 2×2 shifted for structures and 3×3 for energies, which are extrapolated from a Gaussian smearing of 0.2 eV. Each energy had a search for lower electronic states. rev-vdW-DF2's also tested for a magnet, and the other methods have spin only where it found one. Wavenumbers are with the slab held still, so by the reduced mass the stretch of a bond to one of its atoms is too low, by up to about half where that atom is much the lighter. Reactants and products are each at their lowest found, and apart, from runs that aren't among those timed here. Atoms count as bonded within 1.22 times the sum of their covalent radii plus 0.1 Å, and hollows of different stacking aren't told apart.", "search": "The learned potential PET-MAD began 18 scans and 40 guesses with the bonds half made, and refined the lowest, which it also tried at 24 other places. Another learned potential climbed from 32 copies of the lowest tops. DFT tried 4 of the lowest paths, and a lower one may exist. Moves between sites and conformers are taken to be faster than the step. One calculator jumped between all these structures, which is the likely cause of any warning on its trajectory's energy.", "known_errors": ["Against 15 barriers of small molecules on Ru, Rh, Ir and NiAl, derived from measurements (three are those of functionals that match molecular beams, one of them RPBE), the mean absolute error was 0.41 eV (46% of the mean size) in rev-vdW-DF2, 0.50 (55%) in r²SCAN+rVV10, 0.35 (39%) in optB88-vdW and 0.16 (18%) in RPBE. On average rev-vdW-DF2 put the 7 from the gas 0.56 eV (77%) too low, the 5 splittings on the surface 0.29 eV (31%) too low and the 3 recombinations 0.28 eV (22%) too high. In rev-vdW-DF2, 29 differences between them of over 0.2 eV (0.87 on average) were 58% off, and 86% had the right sign. So rev-vdW-DF2 missed our pass mark (0.2 eV and 25%, with differences under 50% off and 85% right in sign). RPBE met it. Trends between faces are barely tested. No measured case had a halogen, a precursor or a large ligand, or was on Mo or a silicide.", "A random 162 steps were searched again on PET-MAD alone, about three times as hard and from another seed. In rev-vdW-DF2 its top was over 0.1 eV lower (about 14% of a typical barrier) in 24, and that much higher in 11. Only 10 of the lower ones were converged saddles that lead to the products, and those were at most 0.5 eV lower.", "As a test of the program alone, VASP made r²SCAN+rVV10 single points on the same structures for 1099 steps of smaller fragments without spin. Its barriers differed from our DFT code's by a mean 0.004 eV (0.6% of their mean size), and by at most 0.03."], "outcome": "The top is a saddle that was converged on DFT's forces, with a negative curvature along its mode. DFT relaxations from its two sides gave the structures before and after it. Those could stop at 0.05 eV/Å, so either may be a shelf and no true minimum.", "top_above_the_reactants_eV": {"rev-vdW-DF2": 1.4, "r²SCAN+rVV10": 1.49, "optB88-vdW": 1.38, "RPBE": 1.38, "range": "0.11 eV, 8% of their mean size (0.11 eV without RPBE)"}, "reaction_energy_eV": {"rev-vdW-DF2": -0.32, "r²SCAN+rVV10": -0.43, "optB88-vdW": -0.34, "RPBE": -0.2, "range": "0.23 eV, 71% of their mean size (0.11 eV without RPBE)", "signs": "agree"}, "rates": {"about": "By transition-state theory, at kT/h over the highest in free energy of the top and the two sides, with no tunnelling, diffusion or count of equivalent paths. Where two fragments meet, a constant is per site, and is to be multiplied by both coverages. The adsorbate's atoms vibrate harmonically on a rigid slab, with imaginary modes and those under 50 cm⁻¹ raised to that, which understates the entropy of what is loosely bound.", "°C": [200, 300, 400], "forward": {"rev-vdW-DF2_zero_point_change_to_the_top_eV": -0.12, "rev-vdW-DF2_prefactor_over_the_top_at_300_°C_per_s": "1.2e+13", "log10_rate_constant_per_s": {"rev-vdW-DF2": [-0.7, 1.8, 3.5], "r²SCAN+rVV10": [-1.7, 0.9, 2.8], "optB88-vdW": [-0.5, 1.9, 3.7], "RPBE": [-0.4, 2.0, 3.7], "range": [1.3, 1.1, 0.9], "range_without_RPBE": [1.2, 1.0, 0.9]}}, "backward": {"rev-vdW-DF2_zero_point_change_to_the_top_eV": -0.06, "rev-vdW-DF2_prefactor_over_the_top_at_300_°C_per_s": "1.8e+13", "log10_rate_constant_per_s": {"rev-vdW-DF2": [-4.5, -1.3, 0.9], "r²SCAN+rVV10": [-6.7, -3.1, -0.6], "optB88-vdW": [-4.5, -1.4, 0.9], "RPBE": [-3.0, -0.1, 2.0], "range": [3.7, 3.0, 2.6], "range_without_RPBE": [2.2, 1.8, 1.5]}}}, "in_rev-vdW-DF2": {"apart": {"CHNH2*": "C to 1 Ni and 1 Si; N to 1 Ni", "CH*": "C to 3 Ni and 1 Si", "NH2*": "N to 1 Ni and 1 Si"}, "along_the_path": {"before": {"eV_against_the_top_on_the_structures_mesh": -0.84, "parting_C1–N3_Å": 1.5, "bonded": "C to 2 Ni; N to 1 Ni"}, "top": {"eV_against_the_top_on_the_structures_mesh": 0.0, "parting_C1–N3_Å": 2.07, "bonded": "C to 2 Ni and 1 Si; N to 1 Ni and 1 Si"}, "after": {"eV_against_the_top_on_the_structures_mesh": -0.89, "parting_C1–N3_Å": 3.06, "bonded": "C to 2 Ni and 1 Si; N to 1 Ni and 1 Si"}}, "at_the_top": {"bonds_to_the_slab_Å": {"C1–Ni(s)": [1.84, 1.94], "C1–Si(s)": [2.04], "N3–Ni(s)": [1.96], "N3–Si(s)": [2.16]}, "own_bonds_Å": {"C1–H2": 1.1, "N3–H4": 1.02, "N3–H5": 1.02}, "bader_charge_e": -0.93, "bader_charges_e": {"C1": -0.71, "H2": 0.08, "N3": -1.05, "H4": 0.37, "H5": 0.39}, "work_function_eV": {"clean": 4.95, "with_it": 4.35}, "d_band_centre_of_the_bonded_atoms_when_clean_eV": -1.43, "largest_move_of_a_slab_atom_Å": 0.35, "wavenumbers_cm-1": "256i 140 201 380 408 526 590 617 765 801 898 1466 3018 3337 3457", "structure_Å": "C1 0.00 0.00 1.08; H2 0.21 0.37 2.09; N3 0.97 -1.79 1.48; H4 1.74 -1.51 2.10; H5 0.15 -2.08 2.03; Si(s) 0.87 -0.93 -0.51; Ni(s) 0.35 1.27 -0.34; Ni(s) -1.49 -0.40 0.08; Ni(s) 1.39 -3.10 0.08"}}, "run_times": ["a search for a fragment's poses with the learned potential PET-MAD (77 atoms): 266 s on 16 vCPUs (AMD EPYC).", "a search for a step's saddles with the learned potential PET-MAD (77 atoms): 689 s on 16 vCPUs (Intel Xeon).", "rev-vdW-DF2 search for a saddle and its ends in our DFT code, with the learned potential PET-MAD choosing the steps, 2 runs (77 atoms): 895 to 1,558 s each on 16 vCPUs (Intel Xeon).", "rev-vdW-DF2 relaxation of a slab in our DFT code (72 atoms): 23 s on 16 vCPUs (AMD EPYC).", "rev-vdW-DF2 single point on a slab in our DFT code, with a search for lower electronic states, 3 runs (72 to 77 atoms): 21 to 212 s each on 16 vCPUs (AMD EPYC).", "r²SCAN+rVV10 single point on a slab in our DFT code, with a search for lower electronic states, 2 runs (72 to 77 atoms): 89 to 453 s each on 16 vCPUs (AMD EPYC, Intel Xeon).", "optB88-vdW single point on a slab in our DFT code, with a search for lower electronic states, 2 runs (72 to 77 atoms): 32 to 77 s each on 16 vCPUs (AMD EPYC).", "RPBE single point on a slab in our DFT code, with a search for lower electronic states, 2 runs (72 to 77 atoms): 26 to 33 s each on 16 vCPUs (AMD EPYC).", "searches for saddles and their ends with a learned potential, and not DFT (77 atoms): 21 s on one shared H100.", "rev-vdW-DF2 force constants of an adsorbate by finite differences in our DFT code (77 atoms): 1,151 s on 16 vCPUs (Intel Xeon)."]}